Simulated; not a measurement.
{"formula": "LiPb2B5O10", "space_group": "P2_1/m", "property": "electronic permittivity and Born charges", "method": {"name": "HSE06 perturbation theory, with the ions held, on the structure from r²SCAN", "program": "dft", "known_error": "In our tests of HSE06 on 19 crystals without moments, the electronic permittivity was typically 2% from the measured one, and at worst 35% too low."}, "notes": ["The indices and the reflectance, at normal incidence, hold well below the gap and above the vibrations, and the polarisability is by Clausius and Mossotti's relation. A single permittivity is a mean over directions, and the single index and the reflectance follow from the mean electronic permittivity. The principal indices are listed lowest first, and the birefringence is their spread.", "Tensors have x along a and y in the plane of a and b, and a Born tensor is that of the atom at its site's listed position, with a row for each direction of the field. An element's sites are numbered in the structure's order.", "The structure's stability wasn't tested in HSE06.", "The values leave out spin–orbit coupling.", "The remaining notes are on the crystal's structure and ground state.", "The gap in r²SCAN is typically 20 to 30% too narrow, by our tests.", "With spin–orbit coupling a gap in r²SCAN is usually too narrow, so it needn't be nearer the real one than the gap without."], "caution": "Some of these results are doubtful; see the notes after them.", "structure": {"cell": {"a": 4.415, "b": 14.066, "c": 6.897, "beta": 107.79}, "sites": [["Li", "2e", 0.0681, 0.25, 0.0225], ["Pb", "4f", 0.392, 0.5814, 0.6898], ["B", "2e", 0.3385, 0.25, 0.4897], ["B", "4f", 0.031, 0.5763, 0.1842], ["B", "4f", 0.4672, 0.1615, 0.8173], ["O", "2e", 0.3063, 0.25, 0.2906], ["O", "2e", 0.4005, 0.25, 0.9002], ["O", "4f", 0.1752, 0.5085, 0.3213], ["O", "4f", 0.1869, 0.6415, 0.1025], ["O", "4f", 0.3015, 0.0805, 0.8805], ["O", "4f", 0.3666, 0.1644, 0.593]], "relaxed_in": "r²SCAN", "starting_structure": "a calculated one from the Materials Cloud three-dimensional crystals database, as copied in the data set Massive Atomic Diversity"}, "values": {"electronic_permittivity": 3.26, "refractive_index": 1.8, "principal_refractive_indices": [1.783, 1.805, 1.825], "birefringence": 0.042, "reflectance_below_the_gap": 0.082, "electronic_polarisability_Å3_per_formula_unit": 20.9, "electronic_permittivity_tensor": [[3.23, 0, -0.04], [0, 3.33, 0], [-0.04, 0, 3.2]], "born_charges_e": [{"site": "Li", "mean": 1.12, "tensor": [[1.06, 0, 0.06], [0, 1.11, 0], [0.08, 0, 1.18]]}, {"site": "Pb", "mean": 3.14, "tensor": [[3.22, 0.25, -0.19], [0.34, 3.15, -0.04], [-0.21, 0.08, 3.04]]}, {"site": "B1", "mean": 1.96, "tensor": [[0.6, 0, -0.53], [0, 2.86, 0], [-0.34, 0, 2.42]]}, {"site": "B2", "mean": 2.14, "tensor": [[2.78, 0.13, 0.52], [0.28, 1.95, -1.09], [0.47, -1.07, 1.68]]}, {"site": "B3", "mean": 2.53, "tensor": [[2.43, 0.26, -0.13], [-0.14, 2.84, -0.26], [-0.08, -0.21, 2.33]]}, {"site": "O1", "mean": -1.91, "tensor": [[-1.26, 0, 0.26], [0, -2.42, 0], [0.16, 0, -2.04]]}, {"site": "O2", "mean": -1.8, "tensor": [[-1.24, 0, 0.3], [0, -2.73, 0], [0.22, 0, -1.41]]}, {"site": "O3", "mean": -2.04, "tensor": [[-2.31, 0.54, -0.35], [0.39, -1.89, 0.3], [-0.27, 0.31, -1.93]]}, {"site": "O4", "mean": -1.7, "tensor": [[-2.21, -0.56, 0.05], [-0.69, -1.59, 0.24], [-0.02, 0.25, -1.3]]}, {"site": "O5", "mean": -1.99, "tensor": [[-2.44, -0.4, -0.28], [-0.3, -1.86, -0.18], [-0.25, -0.1, -1.68]]}, {"site": "O6", "mean": -1.75, "tensor": [[-1.04, -0.07, 0.33], [0.07, -2.01, 0.51], [0.3, 0.39, -2.21]]}]}, "ground_state": {"method": "r²SCAN", "program": "dft", "energy_above_hull_meV_per_atom": 0, "magnetic_order": "none"}, "notes_on_the_results": {"notes": ["Those differ slightly, which adds to the error of any difference between the runs, and can by itself fail a check.", "The field's k-mesh was a little too coarse. So HSE06's response is corrected by two thirds of the change that r²SCAN shows from that mesh to a converged one, since HSE06's electronic permittivity changed by about that share in our tests. Uncorrected, the mean electronic permittivity is 3.25."]}, "run_times": {"this_property": ["HSE06 single point (36 atoms, 10 k-points): 12 s on 16 vCPUs (AMD EPYC).", "HSE06 DFPT permittivity and Born charges with their ground state (36 atoms, 10 k-points): 8.5 min on 16 vCPUs (AMD EPYC).", "r²SCAN DFPT permittivity and Born charges with their ground state (36 atoms, 10 k-points): 72 s on 16 vCPUs (AMD EPYC).", "r²SCAN DFPT permittivity and Born charges with their ground state (36 atoms, 24 k-points, further k-points of its own for the field's response): 46 s on 16 vCPUs (Intel Xeon).", "Together these used 2.8 vCPU-hours."]}}